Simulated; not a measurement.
{"formula": "BaZn(CN2)2", "space_group": "Pbca", "property": "spin–orbit splittings at the band edges", "method": {"name": "r²SCAN with spin–orbit coupling", "program": "dft", "known_error": "In our tests on 11 semiconductors with no atom heavier than tellurium, r²SCAN's split-off energies were typically 5% under the measured ones (in Carrier and Wei, arXiv:cond-mat/0403409), while its gaps are usually too narrow, and its spin splittings have had only one test against measurement (Sakano et al., arXiv:1205.3005)."}, "notes": ["The bands, and so the gap, were made self-consistent with spin–orbit coupling, with no atom moved.", "The crystal has an inversion, which with time reversal keeps every level twofold, so no band's spins are split.", "Coordinates of k are in the reciprocal axes of the conventional cell.", "The remaining notes are on the crystal's structure and ground state.", "The gap in r²SCAN is typically 20 to 30% too narrow, by our tests."], "structure": {"cell": {"a": 6.882, "b": 11.915, "c": 11.934}, "sites": [["Ba", "8c", 0.0385, 0.1599, 0.1283], ["Zn", "8c", 0.2217, 0.5816, 0.8753], ["C", "8c", 0.0209, 0.1122, 0.4245], ["C", "8c", 0.0967, 0.6329, 0.6699], ["N", "8c", 0.0086, 0.5809, 0.5973], ["N", "8c", 0.0917, 0.6523, 0.0068], ["N", "8c", 0.132, 0.0763, 0.3519], ["N", "8c", 0.1861, 0.6841, 0.7428]], "relaxed_in": "r²SCAN", "starting_structure": "a measured one from the Crystallography Open Database"}, "values": {"r²SCAN_gap_without_the_coupling_eV": 4.04, "r²SCAN_gap_with_the_coupling_eV": 4.04, "valence_top_at": "near k = (0.46, 0, 0)", "conduction_bottom_at": "Γ", "valence_spin_splitting_meV": 0, "valence_spin_splitting_coefficient_α_eV_Å": 0, "conduction_spin_splitting_meV": 0, "conduction_spin_splitting_coefficient_α_eV_Å": 0}, "ground_state": {"method": "r²SCAN", "program": "dft", "energy_above_hull_meV_per_atom": 0, "magnetic_order": "none"}, "notes_on_the_results": {"notes": ["Without the coupling, neither edge is a threefold level that lies clear of the other bands, so no split-off energy is given."]}, "run_times": {"this_property": ["r²SCAN+SOC single point with band energies (64 atoms, 12 k-points, with a search for the band edges over many further k-points): 2.0 min on 16 vCPUs (AMD EPYC)."]}}